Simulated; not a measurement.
{"formula": "Tl2Zr(AsO4)2", "space_group": "P-3", "property": "refractive index and optical absorption", "method": {"name": "r²SCAN by independent particles, moved to HSE06's gap, without excitons, local fields, phonons or spin–orbit coupling", "program": "dft", "known_error": "In our tests on 54 crystals with direct gaps over 1.2 eV, it missed the refractive index measured below the gap by 3% on average, while Abbe numbers were about a quarter too high, and absorption near the edge was often only half the measured."}, "notes": ["The onsets share the error of HSE06's gap. In our tests on 56 compounds of Tl, Pb or Bi, HSE06 without spin–orbit coupling missed the measured gap by 0.5 eV on average, and was usually too wide.", "The remaining notes are on the crystal's structure and ground state.", "The gap in r²SCAN is typically 20 to 30% too narrow, by our tests.", "With spin–orbit coupling a gap in r²SCAN is usually too narrow, so it needn't be nearer the real one than the gap without."], "caution": "Some of these results are doubtful; see the notes after them.", "structure": {"cell": {"a": 5.315, "c": 9.58}, "sites": [["Tl", "2d", "1/3", "2/3", 0.3582], ["Zr", "1a", 0, 0, 0], ["As", "2d", "1/3", "2/3", 0.8143], ["O", "2d", "1/3", "2/3", 0.64], ["O", "6g", 0.0604, 0.3449, 0.8728]], "relaxed_in": "r²SCAN", "starting_structure": "a calculated one, made by putting other elements into a structure from the Materials Project or the Crystallography Open Database and relaxing it with the learned potential PET-OMat"}, "values": {"refractive_index_at_long_wavelengths": 1.86, "electronic_permittivity": 3.46, "refractive_index_at_589_nm": 1.9, "refractive_index_at_589_nm_by_polarisation": {"across c": 1.9, "along c": 1.91}, "birefringence_at_long_wavelengths": 0.01, "birefringence_at_589_nm": 0.009, "abbe_number": 29, "onset_of_direct_absorption_at_1_per_μm_eV": 5.0, "onset_above_band_gap_eV": 0.06, "onset_of_direct_absorption_at_10_per_μm_eV": 5.18, "direct_absorption_at_589_nm_per_μm": 0, "efficiency_of_an_ideal_solar_cell_0.5_μm_thick_by_direct_absorption_percent": 0.0}, "ground_state": {"method": "r²SCAN", "program": "dft", "energy_above_hull_meV_per_atom": 18, "magnetic_order": "none"}, "notes_on_the_results": {"notes": ["Every transition is moved up by 0.83 eV, which makes the least direct gap 5.00 eV, as in HSE06. The band gap in HSE06 is 4.94 eV, and without phonons nothing is absorbed between the two.", "The transition across r²SCAN's least direct gap, at M, is allowed: its Kane energy 2|p|²/m is 2.01 eV, as a mean over polarisations (2.6 across c and 0.94 along c).", "The polarisations' onsets lie close together: their spread, from where one reaches 1 per μm to where all do, is 0.01 eV.", "Up to 12 eV, the mean ε₂, smoothed by 0.1 eV, has peaks of 2.4 at 5.6 eV, 4.7 at 7.1 eV and 2.8 at 10.4 eV.", "Spin–orbit coupling, which is left out, narrows the least direct gap by 0.15 eV, and may move the onsets by as much."]}, "run_times": {"this_property": ["HSE06 single point with band energies (13 atoms, 32 k-points, bands at 1 k-point): 15 s on 16 vCPUs (AMD EPYC).", "r²SCAN single point with independent-particle optics (13 atoms, 75 k-points, 110 bands, k·p interpolation between the k-points): 21 s on 4 vCPUs (AMD EPYC).", "r²SCAN single point with independent-particle optics (13 atoms, 75 k-points, 1 k-point for the optics, 31 empty bands): 8 s on 4 vCPUs (AMD EPYC).", "Together these used 5.9 vCPU-minutes."]}}